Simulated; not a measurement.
{"formula": "ScFe6Ge4", "space_group": "R-3m", "property": "vacancy", "of": {"defect": "Sc vacancy", "charge": 0}, "method": {"name": "r²SCAN supercell, relaxed in a fixed cell", "program": "dft", "known_error": "In 25 pure metals the vacancy's energy was 0.3 eV from the measured one on average and up to 1.1 eV off; no alloy or metallic compound was checked, and of magnetic compounds only two oxides, whose O vacancies were 0.3 and 0.9 eV too high."}, "notes": ["It is in an antiferromagnetic supercell of 88 atoms that repeats every 10.2 Å.", "In the compound the chemical potential of Sc is at most its element's, and wherever it is lower, the vacancy costs less by as much.", "The remaining notes are on the crystal's structure and ground state.", "r²SCAN can give a metal moments that are too large, or that the real one lacks, and can choose the wrong order."], "structure": {"cell": {"a": 5.095, "c": 19.977}, "sites": [["Sc", "3a", 0, 0, 0], ["Fe", "18h", 0.1623, 0.8377, 0.4368], ["Ge", "6c", 0, 0, 0.1306], ["Ge", "6c", 0, 0, 0.3329]], "relaxed_in": "r²SCAN", "starting_structure": "a calculated one from the Materials Cloud three-dimensional crystals database, as copied in the data set Massive Atomic Diversity"}, "values": {"formation_energy_with_its_atom_put_in_its_element_eV": 2.44, "the_same_with_no_atom_moved_eV": 2.8, "element_as": "hcp Sc (space group P6_3/mmc, ferromagnetic in r²SCAN, unlike the real metal; the moments lower that metal by about 40 meV per Sc atom)", "change_of_net_moment_muB": 0.0}, "ground_state": {"method": "r²SCAN", "program": "dft", "energy_above_hull_meV_per_atom": 0, "magnetic_order": "antiferromagnetic"}, "notes_on_the_results": {"notes": ["Relaxing moves the nearest atoms: 8 Ge by 0.06 to 0.24 Å inwards.", "A learned potential (PET-OMat) gave DFT its first guess, and found no other low minimum by pushing the atoms around this vacancy."]}, "run_times": {"this_property": ["The learned potential PET-OMat, relaxations of a supercell with a vacancy (87 atoms, 1 defect position): 39 s on 16 vCPUs (AMD EPYC).", "r²SCAN relaxation in a fixed cell, 2 runs (16 k-points, spin-polarised, 4 steps): 45 s (87 atoms) and 52 s (88 atoms) on 16 vCPUs (AMD EPYC).", "r²SCAN single point, 3 runs (spin-polarised): from 35 s (87 atoms, 16 k-points) to 8.6 min (87 atoms, 196 k-points) on 16 vCPUs, summing to 11 min.", "r²SCAN single point (22 atoms, 64 k-points, spin-polarised): 47 s on 4 vCPUs (Intel Xeon).", "Together these used 3.6 vCPU-hours.", "Its runs, timed or not, include those on the perfect crystal, but not any shared ones behind its element's energy."]}}